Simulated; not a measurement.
{"formula": "Rb4AuBrCl2", "space_group": "I4/mmm", "property": "relaxed structure and formation energy", "method": {"name": "r²SCAN+rVV10", "program": "our DFT code"}, "notes": ["A learned potential took the relaxation's first steps, and DFT finished it. No distortion of lower symmetry was looked for, except any that an order of spins or orbitals brings, so the crystal may be unstable against one.", "The values with spin–orbit coupling rest on a further run, with no atom moved. All the others leave it out. In our tests on six compounds, our DFT code and VASP differed by 0.01 eV per atom on average in the coupling's effect on the formation energy.", "The hull is built from a list of measured and predicted phases of these elements, in the same method. Most of those were relaxed by a learned potential and then loosely by DFT, which in a few left the potential's cell as it was.", "In our tests the cohesive energies of 22 transition metals missed by 0.4 eV per atom on average, and a compound carries its elements' errors in proportion.", "A label such as Rb1 counts that element's sites, in the structure's order.", "The formation energy is relative to bcc Rb, fcc Au, solid Br₂ and Cl₂ molecules.", "Our list of phases has no other structure of this formula, so none was compared.", "In our tests on compounds of Rh, Ir, Pd, Pt or Au with oxygen or a halogen, the gap in r²SCAN+rVV10 was typically 30 to 50% narrower than HSE06's, which may itself be too wide.", "With spin–orbit coupling a gap in r²SCAN+rVV10 is usually too narrow, so it needn't be nearer the real one than the gap without."], "structure": {"cell": {"a": 6.704, "c": 13.417}, "sites": [["Rb", "4c", 0, 0.5, 0], ["Rb", "4e", 0, 0, 0.2506], ["Au", "2a", 0, 0, 0], ["Br", "2b", 0, 0, 0.5], ["Cl", "4d", 0, 0.5, 0.25]], "relaxed_in": "r²SCAN+rVV10", "before_relaxation": {"source": "a calculated one from the Alexandria database", "space_group": "I4/mmm", "cell": {"a": 6.886, "c": 13.788}, "sites": [["Rb", "4c", 0, 0.5, 0], ["Rb", "4e", 0, 0, 0.252], ["Au", "2a", 0, 0, 0], ["Br", "2b", 0, 0, 0.5], ["Cl", "4d", 0, 0.5, 0.25]]}}, "values": {"formation_energy_eV_per_atom": -1.657, "energy_above_hull_meV_per_atom": 45, "cohesive_energy_eV_per_atom": 3.06, "band_gap_eV": 3.95, "gap_is_direct": false, "least_direct_gap_eV": 4.08, "density_g_per_cm3": 3.8, "volume_Å3_per_atom": 37.68, "magnetic_order": "none", "formation_energy_with_spin_orbit_eV_per_atom": -1.639, "band_gap_with_spin_orbit_eV": 3.79, "least_direct_gap_with_spin_orbit_eV": 3.79, "dimensions_of_bonding": 3, "is_polar": false, "nearest_neighbours_Å": {"Rb–Au": 3.35, "Rb–Br": 3.35, "Rb–Cl": 3.35}, "neighbours": {"Rb1": "2 Au at 3.35 Å, 2 Br at 3.35 Å and 2 Cl at 3.35 Å", "Rb2": "1 Br at 3.35 Å, 4 Cl at 3.35 Å and 1 Au at 3.36 Å", "Au": "6 Rb (4 at 3.35 and 2 at 3.36 Å) [octahedron]", "Br": "6 Rb at 3.35 Å", "Cl": "6 Rb at 3.35 Å"}, "lowest_mixture_of_other_formulas": [{"formula": "RbCl", "space_group": "Pm-3m", "share_of_atoms": 0.5, "formation_energy_eV_per_atom": -2.282, "structure_is_from": "the Materials Project"}, {"formula": "RbAu", "space_group": "Cmcm", "share_of_atoms": 0.25, "formation_energy_eV_per_atom": -0.26, "structure_is_from": "Alexandria"}, {"formula": "RbBr", "space_group": "Pm-3m", "share_of_atoms": 0.25, "formation_energy_eV_per_atom": -1.985, "structure_is_from": "the Materials Project"}], "energy_above_that_mixture_meV_per_atom": 45}, "notes_on_the_results": {"notes": ["The RbCl in the mixture lies 5 meV per atom below its usual form, which is in space group Fm-3m (COD 9009736).", "The RbAu in the mixture lies 20 meV per atom below a measured form, which is in space group Pm-3m (COD 1517938).", "The RbBr in the mixture lies 3 meV per atom below its usual form, which is in space group Fm-3m (COD 9009737).", "No moments survive from a start with parallel spins.", "The band gap is indirect, from the zone-boundary point k = (0.5, 0.5, 0.5) to the zone-boundary point k = (0.5, 0, 0.5). The least direct gap lies at the zone-boundary point k = (0.5, 0.5, 0). Here k is in the reciprocal axes of the conventional cell."], "on_the_method": {"known_error": "On compounds with a large volume per atom in our tests, it missed measured formation enthalpies by 0.06 eV per atom and volumes by 1.7% on average. Its competing phases and elements may have used any of our builds. Put on one zero, their energies agreed within 0.13 meV per atom in nine of ten, but about one magnetic run in fifty ended in another state."}}, "run_times": {"relaxation_and_ground_state": ["The learned potential PET-MAD, first guess at the structure, which DFT may not use (8 atoms): 10 s on 4 vCPUs (Intel Xeon).", "Our DFT code, r²SCAN+rVV10 single point, 2 runs (8 atoms): 6 s (3×3×3 k-mesh) and 14 s (32 k-points, spin-polarised) on 4 vCPUs (AMD EPYC).", "Our DFT code, r²SCAN+rVV10 relaxation (8 atoms, 32 k-points, 5 steps): 6 s on 4 vCPUs (AMD EPYC).", "Our DFT code, r²SCAN+rVV10 relaxation (8 atoms, 147 k-points, 2 steps): 4 s on 16 vCPUs (AMD EPYC).", "Our DFT code, r²SCAN+rVV10 single point with band energies, 3 runs (8 atoms, 32 k-points): from 5 s (bands at 15 k-points) to 7 s (bands at 38 k-points) on 4 vCPUs (AMD EPYC), summing to 19 s.", "Our DFT code, r²SCAN+rVV10+SOC single point with band energies, 2 runs (8 atoms, 3×3×3 k-mesh): 3 s (with a search for the band edges over many further k-points) and 6 s (bands at 9 k-points) on 16 vCPUs.", "Together these used 7.1 vCPU-minutes."]}}